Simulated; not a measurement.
{"formula": "CsGd(CO3)2", "space_group": "P-1", "property": "band gap and magnetic moments under pressure", "method": {"name": "r²SCAN, from cells of slightly less and more volume with the shape and atoms relaxed, at 0 K", "program": "dft", "known_error": "In our tests of r²SCAN on nine mostly stiff crystals without moments, the gap's dE/d ln V was on average 1.0 eV from the measured one and its dE/dP 7 meV per GPa, though a soft crystal's error per GPa can be many times that, and those tests say nothing of a magnet's slopes."}, "notes": ["The remaining notes are on the crystal's structure and ground state.", "The gap in r²SCAN is typically 20 to 30% too narrow, by our tests.", "r²SCAN can choose the wrong magnetic order, or give one to a crystal that really has none."], "caution": "The crystal's structure or ground state is in some doubt; see the notes after the results.", "values": {"gap_slope_with_pressure_meV_per_GPa": 82.5, "gap_slope_with_log_volume_eV": -4.03, "least_direct_gap_slope_with_log_volume_eV": -4.05, "log_moment_slope_with_log_volume": 0.0, "hydrostatic_bulk_modulus_GPa": 48.8}, "structure": {"cell": {"a": 8.457, "b": 8.775, "c": 8.808, "alpha": 98.64, "beta": 96.65, "gamma": 115.4}, "sites": [["Cs", "2i", 0.2402, 0.1888, 0.0271], ["Cs", "2i", 0.2433, 0.0301, 0.5408], ["Gd", "2i", 0.2415, 0.714, 0.0425], ["Gd", "2i", 0.2607, 0.5213, 0.5482], ["C", "2i", 0.0038, 0.7231, 0.7129], ["C", "2i", 0.0269, 0.2956, 0.7886], ["C", "2i", 0.4141, 0.5997, 0.2664], ["C", "2i", 0.4554, 0.8578, 0.7596], ["O", "2i", 0.0473, 0.6269, 0.6171], ["O", "2i", 0.065, 0.4279, 0.9009], ["O", "2i", 0.0937, 0.7989, 0.8525], ["O", "2i", 0.1056, 0.8467, 0.2059], ["O", "2i", 0.1177, 0.3056, 0.6823], ["O", "2i", 0.1352, 0.261, 0.3396], ["O", "2i", 0.2746, 0.6181, 0.2934], ["O", "2i", 0.3902, 0.7251, 0.824], ["O", "2i", 0.4448, 0.8239, 0.6109], ["O", "2i", 0.4628, 0.6252, 0.137], ["O", "2i", 0.4737, 0.9878, 0.1599], ["O", "2i", 0.495, 0.5575, 0.3726]], "relaxed_in": "r²SCAN", "starting_structure": "a calculated one from the Materials Project"}, "ground_state": {"method": "r²SCAN", "program": "dft", "energy_above_hull_meV_per_atom": 0, "band_gap_eV": 4.5, "magnetic_order": "ferrimagnetic", "kind_of_order_is_decided_in_this_method": false}, "notes_on_the_results": {"notes": ["With 2% less and more volume (steps of 0.02 in ln V), and the shape and atoms relaxed, in the same magnetic order, the pressure changes by +1.04 and −0.91 GPa, which is a bulk modulus of 48.8 GPa. Each 1% of volume changes a by 0.39%, b by 0.47% and c by 0.16%, and the angles too.", "The r²SCAN gap changes by +81 meV when squeezed and by −80 meV when stretched, so dE/d ln V is −4.03 eV and dE/dP is 82.5 meV per GPa.", "The least direct gap changes by +82 meV when squeezed and by −80 meV when stretched, so its dE/d ln V is −4.05 eV and its dE/dP is 83.0 meV per GPa.", "The integral of the spin density's size, which is 0.71 μB per atom, changes by −0.01% when squeezed and by +0.01% when stretched, so d ln m/d ln V is 0.00.", "The remaining notes are on the crystal's structure and ground state.", "The magnetic order is undecided, since the lowest states are too close to rank with confidence. Its opposed Gd moments are equal, as in an antiferromagnet, and it counts as ferrimagnetic only because no symmetry relates their sites."]}, "run_times": {"this_property": ["r²SCAN relaxation in a fixed cell, 9 runs (40 atoms, 96 k-points, spin-polarised): from 4.0 min (4 steps) to 9.8 min (6 steps) on 16 vCPUs (Intel Xeon), summing to 57 min.", "r²SCAN single point with band energies, 3 runs (40 atoms, 96 k-points, bands at 55 k-points, spin-polarised): 77 s to 2.9 min each on 16 vCPUs, summing to 6.3 min.", "Together these used 17 vCPU-hours."]}}